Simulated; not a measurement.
{"formula": "Rb2Co(H2P2O7)2·2H2O", "space_group": "P-1", "property": "electronic permittivity and Born charges", "method": {"name": "HSE06 perturbation theory, with the ions held, on the structure from r²SCAN+U (U = 2.3 eV on Co), in its magnetic order", "program": "dft", "known_error": "In our tests of HSE06 on 15 magnetic insulators, beside four in which it gave no value or didn't finish, the electronic permittivity was typically 6% from the measured one, and no crystal's mean error was much over 10%, except in two compounds of Eu, whose values were 20 and 51% too high, but no tested crystal was molecular or hydrogen-bonded."}, "notes": ["The indices and the reflectance, at normal incidence, hold well below the gap and above the vibrations, and the polarisability is by Clausius and Mossotti's relation. A single permittivity is a mean over directions, and the single index and the reflectance follow from the mean electronic permittivity. The principal indices are listed lowest first, and the birefringence is their spread.", "Tensors have x along a and y in the plane of a and b, and a Born tensor is that of the atom at its site's listed position, with a row for each direction of the field. An element's sites are numbered in the structure's order.", "The structure's stability wasn't tested in HSE06.", "The remaining notes are on the crystal's structure and ground state.", "In our tests on oxides, the gap in r²SCAN with a U missed measured ones by 0.5 eV on average, and was about as often too wide as too narrow.", "r²SCAN+U can choose the wrong magnetic order, or give one to a crystal that really has none."], "caution": "The crystal's structure or ground state is in some doubt; see the notes after the results.", "structure": {"cell": {"a": 6.935, "b": 7.41, "c": 7.742, "alpha": 81.1, "beta": 70.73, "gamma": 85.08}, "sites": [["Rb", "2i", 0.4013, 0.7753, 0.2074], ["Co", "1a", 0, 0, 0], ["H", "2i", 0.1217, 0.1856, 0.6477], ["H", "2i", 0.1156, 0.3202, 0.7901], ["H", "2i", 0.2363, 0.4622, 0.041], ["H", "2i", 0.4251, 0.2351, 0.4181], ["P", "2i", 0.1561, 0.2321, 0.2587], ["P", "2i", 0.2602, 0.6932, 0.745], ["O", "2i", 0.0562, 0.2104, 0.7753], ["O", "2i", 0.0856, 0.7339, 0.6463], ["O", "2i", 0.1918, 0.113, 0.1098], ["O", "2i", 0.2356, 0.158, 0.4151], ["O", "2i", 0.2357, 0.4996, 0.8431], ["O", "2i", 0.2465, 0.4247, 0.1709], ["O", "2i", 0.2519, 0.8376, 0.8637], ["O", "2i", 0.4526, 0.707, 0.5687]], "relaxed_in": "r²SCAN+U (U = 2.3 eV on Co)", "starting_structure": "a calculated one from the Materials Project"}, "values": {"electronic_permittivity": 2.28, "refractive_index": 1.51, "principal_refractive_indices": [1.499, 1.502, 1.531], "birefringence": 0.032, "reflectance_below_the_gap": 0.041, "electronic_polarisability_Å3_per_formula_unit": 26.5, "electronic_permittivity_tensor": [[2.31, 0.02, 0.04], [0.02, 2.26, 0.01], [0.04, 0.01, 2.28]], "born_charges_e": [{"site": "Rb", "mean": 1.27, "tensor": [[1.3, -0.08, 0.03], [-0.08, 1.27, 0.02], [0.05, 0, 1.24]]}, {"site": "Co", "mean": 2.19, "tensor": [[1.94, 0.07, 0.06], [0.01, 2.45, 0.23], [0.09, 0.14, 2.17]]}, {"site": "H1", "mean": 0.63, "tensor": [[0.33, 0, 0.08], [-0.03, 0.34, 0.15], [-0.03, 0.28, 1.24]]}, {"site": "H2", "mean": 0.59, "tensor": [[0.54, 0.28, 0.09], [0.36, 0.94, 0.19], [0.08, 0.13, 0.3]]}, {"site": "H3", "mean": 0.8, "tensor": [[0.41, -0.07, 0.3], [-0.23, 0.44, -0.64], [0.4, -0.2, 1.55]]}, {"site": "H4", "mean": 0.91, "tensor": [[1.97, 0.67, 0.05], [0.37, 0.45, 0.02], [-0.03, -0.02, 0.32]]}, {"site": "P1", "mean": 3.31, "tensor": [[3.65, -0.12, 0.22], [0.05, 3.12, 0.16], [0.31, -0.25, 3.17]]}, {"site": "P2", "mean": 3.35, "tensor": [[3.5, -0.2, -0.15], [0.01, 3.49, -0.18], [-0.18, -0.07, 3.06]]}, {"site": "O1", "mean": -1.12, "tensor": [[-0.84, -0.13, -0.11], [-0.12, -1.18, 0.01], [-0.06, -0.04, -1.32]]}, {"site": "O2", "mean": -1.66, "tensor": [[-2.87, 0.41, -0.05], [0.36, -0.97, -0.03], [-0.07, 0.01, -1.14]]}, {"site": "O3", "mean": -1.5, "tensor": [[-1.36, -0.2, -0.25], [-0.26, -1.66, -0.57], [-0.27, -0.42, -1.47]]}, {"site": "O4", "mean": -1.65, "tensor": [[-2.05, -0.11, -0.64], [-0.07, -1.01, 0.02], [-0.45, 0.11, -1.89]]}, {"site": "O5", "mean": -1.62, "tensor": [[-1.16, 0.02, -0.17], [-0.09, -2.09, 0.61], [-0.14, 0.41, -1.62]]}, {"site": "O6", "mean": -1.43, "tensor": [[-1.06, -0.25, -0.06], [-0.14, -1.61, 0.66], [-0.13, 0.54, -1.62]]}, {"site": "O7", "mean": -1.48, "tensor": [[-1.23, 0.04, 0.03], [0.06, -1.85, -0.55], [0.03, -0.54, -1.36]]}, {"site": "O8", "mean": -1.51, "tensor": [[-2.1, -0.31, 0.59], [-0.19, -0.9, 0], [0.44, 0, -1.52]]}]}, "ground_state": {"method": "r²SCAN+U", "program": "dft", "energy_above_hull_meV_per_atom": 0, "magnetic_order": "ferromagnetic", "kind_of_order_is_decided_in_this_method": false}, "notes_on_the_results": {"notes": ["The remaining notes are on the crystal's structure and ground state.", "The magnetic order is undecided, since the lowest states are too close to rank with confidence."]}, "run_times": {"this_property": ["HSE06 single point (31 atoms, 8 k-points, spin-polarised): 48 s on 16 vCPUs (AMD EPYC).", "HSE06 DFPT permittivity and Born charges with their ground state (31 atoms, 8 k-points, further k-points of its own for the field's response, spin-polarised): 4.3 min on 32 vCPUs (AMD EPYC).", "Together these used 2.5 vCPU-hours."]}}